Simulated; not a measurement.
{"formula": "CsLu2F7", "space_group": "Cmmm", "property": "spin–orbit splittings at the band edges", "method": {"name": "r²SCAN with spin–orbit coupling", "program": "dft", "known_error": "In our tests on 11 semiconductors with no atom heavier than tellurium, r²SCAN's split-off energies were typically 5% under the measured ones (in Carrier and Wei, arXiv:cond-mat/0403409), while its gaps are usually too narrow, and its spin splittings have had only one test against measurement (Sakano et al., arXiv:1205.3005)."}, "notes": ["The bands, and so the gap, were made self-consistent with spin–orbit coupling, with no atom moved.", "The crystal has an inversion, which with time reversal keeps every level twofold, so no band's spins are split.", "r²SCAN puts lutetium's filled 4f level too high, so it may form the valence top here or mix into it, where a real crystal's doesn't.", "The remaining notes are on the crystal's structure and ground state.", "r²SCAN puts Lu's filled 4f levels above fluorine's 2p band, so a fluoride's gap can be too narrow in r²SCAN. In our tests two Lu fluorides' gaps lay 1.2 to 1.3 eV under those with Y in place of Lu, against 0.2 to 0.3 in HSE06.", "The gap of a halide in r²SCAN is typically 25 to 35% too narrow, by our tests."], "structure": {"cell": {"a": 6.869, "b": 11.384, "c": 4.311}, "sites": [["Cs", "2a", 0, 0, 0], ["Lu", "4j", 0, 0.3086, 0.5], ["F", "2c", 0.5, 0, 0.5], ["F", "4i", 0, 0.3011, 0], ["F", "8q", 0.1889, 0.1493, 0.5]], "relaxed_in": "r²SCAN", "starting_structure": "a guess, made by putting other elements into another crystal's structure, and relaxing or resizing it with learned potentials"}, "values": {"r²SCAN_gap_without_the_coupling_eV": 6.9, "r²SCAN_gap_with_the_coupling_eV": 6.33, "valence_top_at": "Γ", "conduction_bottom_at": "Γ", "valence_spin_splitting_meV": 0, "valence_spin_splitting_coefficient_α_eV_Å": 0, "conduction_spin_splitting_meV": 0, "conduction_spin_splitting_coefficient_α_eV_Å": 0}, "ground_state": {"method": "r²SCAN", "program": "dft", "energy_above_hull_meV_per_atom": 0, "magnetic_order": "none"}, "notes_on_the_results": {"notes": ["Without the coupling, neither edge is a threefold level that lies clear of the other bands, so no split-off energy is given."]}, "run_times": {"this_property": ["r²SCAN+SOC single point with band energies (10 atoms, 48 k-points, with a search for the band edges over many further k-points): 8 s on 16 vCPUs (AMD EPYC)."]}}